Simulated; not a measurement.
{"formula": "MoPd2Au2", "space_group": "P-3m1", "property": "Mössbauer parameters", "of": {"nucleus": "197Au"}, "method": {"name": "r²SCAN", "program": "dft", "known_error": "Those of linear gold(I) were 11 to 38% too small, and those of square-planar gold(III) up to 1.9 mm/s off, most of all where the measured one is near zero."}, "notes": ["Spin–orbit coupling is left out, which can move the gradients at and beside Au. In our tests it moved some heavy elements' by next to nothing, and Bi's in Bi₂Se₃ by over half."], "structure": {"cell": {"a": 2.806, "c": 11.805}, "sites": [["Mo", "1a", 0, 0, 0], ["Pd", "2d", "1/3", "2/3", 0.1859], ["Au", "2d", "1/3", "2/3", 0.6096]], "relaxed_in": "r²SCAN", "starting_structure": "a calculated one from the Alexandria database"}, "values": {"sites": {"Au": {"isomer_shift_mm_per_s": null, "quadrupole_splitting_mm_per_s": 1.13, "Vzz_1e21_V_per_m2": 10.7, "asymmetry": 0, "Vzz_axis": "along c"}}}, "ground_state": {"method": "r²SCAN", "program": "dft", "energy_above_hull_meV_per_atom": 71, "magnetic_order": "none"}, "notes_on_the_results": {"notes": ["The parameters are for atoms at rest. Velocities are for the γ ray of 77.3 keV. The splitting has the sign of eQVzz, for the ground level's tabulated quadrupole moment Q of +547 mb (Stone, IAEA, INDC(NDS)-0833, 2021).", "At Au the isomer shift comes out as +0.24 mm/s.", "By Löwdin's projections in the DFT code, Au's d orbitals hold 9.75 electrons, and dxy + dx²−y² − (dxz + dyz)/2 − dz² is −0.03, with z along the axis of Vzz. These counts move charge from anions to cations, so they compare only between sites with like neighbours, and to about 0.03 electron. A positive imbalance makes Vzz more positive, but uneven p orbitals, which aren't counted, often outweigh it.", "The isomer shift is against a source in Pt, from the density at the nucleus by a straight line that is fitted to the measured shifts of 12 sites. It misses those by nearly a fifth of their range, so the shift isn't given as a value."]}, "run_times": {"this_property": ["r²SCAN single point with electric field gradients (5 atoms, 5,887 k-points): 58 s on 4 vCPUs (Intel Xeon).", "r²SCAN single point with electric field gradients on a coarser k-mesh as a check (5 atoms, 3,042 k-points): 24 s on 4 vCPUs (Intel Xeon).", "r²SCAN single point (5 atoms, 1,500 k-points): 34 s on 4 vCPUs (Intel Xeon).", "Together these used 7.7 vCPU-minutes."]}}